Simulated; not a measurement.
{"formula": "CaIn2Bi2", "space_group": "I4/mmm", "property": "relaxed structure and formation energy", "method": {"name": "r²SCAN+rVV10", "program": "our DFT code"}, "notes": ["A learned potential took the relaxation's first steps, and DFT finished it. No distortion of lower symmetry was looked for, except any that an order of spins or orbitals brings, so the crystal may be unstable against one.", "The values with spin–orbit coupling rest on a further run, with no atom moved. All the others leave it out. In our tests on six compounds, our DFT code and VASP differed by 0.01 eV per atom on average in the coupling's effect on the formation energy.", "The hull is built from a list of measured and predicted phases of these elements, in the same method. Most of those were relaxed by a learned potential and then loosely by DFT, which in a few left the potential's cell as it was.", "Without spin–orbit coupling, which lowers free atoms of Tl, Pb, Bi and Po, the cohesive energy is too high.", "The states at the Fermi level are averaged over about 0.1 eV.", "The formation energy is relative to fcc Ca, fcc In and rhombohedral Bi."], "structure": {"cell": {"a": 4.281, "c": 16.826}, "sites": [["Ca", "2a", 0, 0, 0], ["In", "4d", 0, 0.5, 0.25], ["Bi", "4e", 0, 0, 0.409]], "relaxed_in": "r²SCAN+rVV10", "before_relaxation": {"source": "a calculated one from the Alexandria database", "space_group": "I4/mmm", "cell": {"a": 4.398, "c": 16.691}, "sites": [["Ca", "2a", 0, 0, 0], ["In", "4d", 0, 0.5, 0.25], ["Bi", "4e", 0, 0, 0.407]]}}, "values": {"formation_energy_eV_per_atom": -0.285, "energy_above_hull_meV_per_atom": 134, "cohesive_energy_eV_per_atom": 2.81, "band_gap_eV": 0.0, "states_at_fermi_level_per_eV_per_atom": 0.41, "unenhanced_sommerfeld_coefficient_mJ_per_K2_per_mol_of_atoms": 0.95, "density_g_per_cm3": 7.4, "volume_Å3_per_atom": 30.84, "magnetic_order": "none", "formation_energy_with_spin_orbit_eV_per_atom": -0.296, "band_gap_with_spin_orbit_eV": 0.0, "states_at_fermi_level_with_spin_orbit_per_eV_per_atom": 0.4, "dimensions_of_bonding": 3, "is_polar": false, "nearest_neighbours_Å": {"In–In": 3.03, "Bi–Bi": 3.06, "Ca–Bi": 3.39}, "neighbours": {"Ca": "8 Bi at 3.39 Å [distorted cube]", "In": "4 In at 3.03 Å and 4 Bi at 3.43 Å", "Bi": "1 Bi at 3.06 Å, 4 Ca at 3.39 Å and 4 In at 3.43 Å"}, "lowest_mixture_of_other_formulas": [{"formula": "Ca5In2Bi6", "space_group": "Pbam", "share_of_atoms": 0.52, "formation_energy_eV_per_atom": -0.781, "structure_is_by_analogy": true}, {"formula": "InBi", "space_group": "F-43m", "share_of_atoms": 0.32, "formation_energy_eV_per_atom": -0.04, "structure_is_from": "the Materials Project"}, {"formula": "In", "share_of_atoms": 0.16}], "energy_above_that_mixture_meV_per_atom": 134}, "notes_on_the_results": {"notes": ["Another structure of this formula, one built by analogy with a form of CaIn₂P₂, in space group P6_3/mmc, lies 131 meV per atom below the crystal. That structure has a formation energy of −0.416 eV per atom and 33.8 Å³ per atom, and is listed with 10 atoms in its primitive cell. On its own mesh of k-points, that structure's gap is zero in r²SCAN+rVV10.", "The InBi in the mixture lies 13 meV per atom below a measured form, which is in space group P4/nmm (COD 9008957).", "No moments survive from a start with parallel spins."], "on_the_method": {"known_error": "On compounds with a large volume per atom in our tests, it missed measured formation enthalpies by 0.06 eV per atom and volumes by 1.7% on average. Its competing phases and elements may have used any of our builds. Put on one zero, their energies agreed within 0.13 meV per atom in nine of ten, but about one magnetic run in fifty ended in another state."}}, "run_times": {"relaxation_and_ground_state": ["The learned potential PET-MAD, first guess at the structure, which DFT may not use (5 atoms): 10 s on 4 vCPUs (AMD EPYC).", "Our DFT code, r²SCAN+rVV10 single point, 3 runs (5 atoms): from 4 s (75 k-points, spin-polarised) to 6 s (243 k-points, spin-polarised, light settings) on 4 vCPUs (AMD EPYC), summing to 14 s.", "Our DFT code, r²SCAN+rVV10 relaxation, 2 runs (5 atoms, 243 k-points): 6 s (3 steps) and 8 s (6 steps) on 4 vCPUs (AMD EPYC).", "Our DFT code, r²SCAN+rVV10 relaxation (5 atoms, 576 k-points, 6 steps): 6 s on 16 vCPUs (AMD EPYC).", "Our DFT code, r²SCAN+rVV10 single point with band energies (5 atoms, 400 k-points, bands at 157 k-points): 10 s on 4 vCPUs (AMD EPYC).", "Our DFT code, r²SCAN+rVV10 single point with density of states (5 atoms, 147 k-points, 1,176-point k-mesh for the density of states): 7 s on 4 vCPUs (AMD EPYC).", "Our DFT code, r²SCAN+rVV10+SOC single point with density of states (5 atoms, 147 k-points, 1,176-point k-mesh for the density of states): 9 s on 16 vCPUs (AMD EPYC).", "Together these used 7.7 vCPU-minutes."]}}